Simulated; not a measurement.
{"material": "amorphous Si₈₄Ca₉B₇ oxide", "nominal_atomic_percent": {"B": 2.43, "Ca": 3.13, "O": 65.22, "Si": 29.22}, "how_its_cells_were_made": "The learned potential PET-MAD-S 1.6 cooled 6 melts of about 99 atoms (starting temperature 4300 to 4500 K) at 120 K/ps, with its pressure corrected to DFT's, to 45% of their starting temperature, and then to 300 K in a few ps. VASP, in r²SCAN+rVV10 without spin, then relaxed each glass's atoms and volume at 0 K. Springs kept the hot anions from pairing. So fast a quench leaves more disorder than a real glass has, and the composition may really crystallise or unmix.", "cells": 6, "density": {"method": "The volume that VASP's r²SCAN+rVV10 gave after the learned potential's quench.", "known_error": "It was 4% from the measured density (root mean square) in 45 oxide glasses and dense films.", "g_per_cm3": 2.33}, "thermal_conductivity": {"method": "Calculated by the harmonic theory of Allen and Feldman, in r²SCAN+rVV10 without spin, by our plane-wave PAW DFT code. That relaxed each cell's atoms again at its volume, to 0.003 eV/Å, and found its force constants by perturbation theory, at 500 eV and Γ. They were interpolated to 4×4×4 wavevectors, with the long-ranged forces of the Born charges. A mode's diffusivity sums its couplings to the others by the heat flux, and we gave that sum's delta function a Gaussian's standard deviation of 1.5 meV, which is four spacings of the lower half of the modes. The modes have Bose–Einstein statistics, and the structure is frozen at every temperature. Anharmonicity, the long free paths of sound waves, any electrons' heat and a film's interfaces are left out.", "known_error": "It usually reads low, and it failed its check on films. For about 55 bulk oxide glasses at room temperature, it gave a median 0.8 of the measured value, and 0.65 to 1.1 for eight in ten. About a quarter of those were measured as diffusivities, which we multiplied by our own heat capacities. For 19 oxide and nitride films the median was 0.8 too, but that range was 0.5 to 1.6, and it predicted the changes between one laboratory's films no better than assuming none. In–Zn and In–Ga–Zn oxides read 0.45 to 0.75, and no oxide of Hf or Zr could be checked. Other temperatures are nearly unchecked, and the cold values can be much lower still, as Si₃N₄'s was at 100 K.", "numerical_tests": "In tests on three to fourteen oxide cells each, other k-points, a higher cutoff or HSE06 moved the value at 300 K by under 2%. Twice the atoms moved Al₂O₃'s by 2%, and SiO₂'s by −1 ± 8%. VASP's force constants, with our own sum, agreed within 3% in two cells.", "cautions": ["Some of these results are doubtful; see the notes after them."], "at_300_k_w_per_m_k": 0.899, "its_standard_error_over_the_cells": 0.02, "by_cell_at_300_k_w_per_m_k": {"1": 0.889, "2": 0.847, "3": 0.832, "4": 0.919, "5": 0.937, "6": 0.971}, "thermal_diffusivity_at_300_k_mm2_per_s": 0.523, "by_temperature_w_per_m_k": {"100 K": 0.452, "150 K": 0.625, "200 K": 0.746, "250 K": 0.833, "300 K": 0.899, "400 K": 0.99, "500 K": 1.05, "600 K": 1.09}, "notes_on_the_results": {"cautions": ["In cell 2, some interpolated modes away from Γ are imaginary, and are left out."]}}, "minimum_thermal_conductivity": {"method": "Cahill and Pohl's formula, for comparison, with the speeds of sound from Voigt's averages of VASP's r²SCAN+rVV10 elastic constants. For those a learned potential proposed how the ions follow a strain.", "known_error": "For about 75 oxides and nitrides, the value at 300 K was a median 1.0 times the measured one, and 0.7 to 1.6 for eight in ten. Such cells' Young's moduli average about a fifth under the measured ones, so the speeds are probably a tenth low.", "longitudinal_and_transverse_speeds_km_per_s": [5.51, 3.3], "at_300_k_w_per_m_k": 1.0, "at_high_temperature_w_per_m_k": 1.1}, "thermodynamics": {"method": "Our harmonic sums over the same r²SCAN+rVV10 modes of our DFT code, at constant volume.", "known_error": "They weren't checked against measurements. They leave out anharmonicity, expansion, the glass transition and the configurational entropy.", "heat_capacity_j_per_g_k": {"100 K": 0.27, "150 K": 0.419, "200 K": 0.545, "250 K": 0.65, "300 K": 0.739, "400 K": 0.875, "500 K": 0.968, "600 K": 1.03}, "vibrational_entropy_at_300_k_j_per_k_and_mole_of_atoms": 14.5, "zero_point_energy_mev_per_atom": 103.0}, "vibrations": {"method": "Our sums over the same harmonic r²SCAN+rVV10 modes and Allen–Feldman diffusivities of our DFT code, with the cells pooled. A participation ratio is 1 where all atoms share a mode's energy equally.", "known_error": "They weren't checked against measurements. In four cells of various glasses, VASP's wavenumbers agreed within about 5 cm⁻¹ (root mean square). So small a cell describes the lowest band poorly, and overstates a localised mode's participation ratio.", "columns": ["per cent of the modes", "their mean diffusivity in mm²/s", "per cent of the conductivity at 300 K", "their mean participation ratio at Γ", "per cent of the infrared intensity at Γ, by the Born charges of every cell"], "by_wavenumber_per_cm": {"0 to 100": [6.7, 0.913, 19.3, 0.45, 0.2], "100 to 200": [11.7, 0.754, 27.1, 0.45, 0.7], "200 to 300": [11.7, 0.586, 19.5, 0.46, 1.2], "300 to 400": [12.9, 0.456, 15.0, 0.49, 3.7], "400 to 500": [12.1, 0.335, 9.0, 0.45, 10.9], "500 to 600": [5.4, 0.285, 2.9, 0.4, 3.0], "600 to 700": [5.1, 0.313, 2.4, 0.32, 2.7], "700 to 800": [6.0, 0.297, 2.1, 0.31, 4.0], "800 to 900": [6.0, 0.155, 0.9, 0.2, 6.2], "900 to 1000": [3.8, 0.061, 0.2, 0.09, 12.0], "1000 to 1100": [8.4, 0.171, 0.8, 0.19, 34.6], "1100 to 1200": [6.9, 0.27, 0.7, 0.22, 13.1], "1200 to 1300": [2.2, 0.219, 0.2, 0.11, 3.0], "1300 to 1400": [0.6, 0.079, 0.0, 0.03, 2.7], "1400 to 1500": [0.4, 0.07, 0.0, 0.03, 1.3], "1500 to 1600": [0.1, 0.033, 0.0, 0.02, 0.6]}}, "dielectric_response": {"method": "Perturbation theory in r²SCAN+rVV10 by our DFT code, on a shifted 2×2×2 mesh, with the ions' part from the harmonic modes at Γ. One soft mode can dominate that part in a cell, so these are medians over every cell.", "known_error": "These weren't themselves checked against measurements. In 356 oxide cells both constants were a median 2% above those of a method in VASP, whose static constant erred by about 25% against measured oxides. That one was 1.6 to 1.8 times too high for five of nine films with much La or Zr, and only 0.4 to 0.6 of the four highest measured constants, those of Nb₂O₅, SrTa₂O₆, LaLuO₃ and a bismuth borate.", "electronic_dielectric_constant": 2.24, "static_dielectric_constant": 4.64, "mean_born_charges_e": {"B": 2.27, "Ca": 2.3, "O": -1.63, "Si": 3.21}}, "run_times": ["r²SCAN+rVV10 relaxation, perturbation theory with a field and Allen–Feldman sums in our DFT code, 6 runs (98 to 101 atoms): 374 to 411 s each on 16 vCPUs (AMD EPYC)."]}